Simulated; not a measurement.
{"material": "amorphous Si₇₀C₁₇B₁₃ at 2.531 g/cm³", "nominal_atomic_percent": {"B": 13.0, "C": 17.0, "Si": 70.0}, "how_its_cells_were_made": "Learned potentials (NEPs) cooled 6 melts of about 100 atoms (starting temperature 3000 to 3400 K) at 6.6 to 450 K/ps, at the stated density. Of several coolings of each, the amorphous one of lowest energy was annealed by the learned potential PET-MAD. The amorphous ones were 4 from NEP89 and 2 from the NEP fitted to PBEsol. VASP, in r²SCAN+rVV10 without spin, then relaxed each glass's atoms at 0 K. Springs hindered gas molecules from forming while it was hot. The density is an input. So fast a quench leaves far more dangling bonds than a real film has, and the composition may really crystallise or unmix.", "cells": 6, "density": {"method": "It's an input.", "g_per_cm3": 2.53}, "pressure": {"method": "The static pressure at that density, in r²SCAN+rVV10 by our DFT code.", "known_error": "It was within 1.5 GPa of VASP's in 19 films. It depends on the quench, and isn't a prediction of a deposited film's stress.", "gpa": -0.8}, "thermal_conductivity": {"method": "Calculated by the harmonic theory of Allen and Feldman, in r²SCAN+rVV10 without spin, by our plane-wave PAW DFT code. That relaxed each cell's atoms again at its volume, to 0.003 eV/Å, and found its force constants by perturbation theory, at 500 eV and the k-point (¼, ¼, ¼). They were interpolated to 4×4×4 wavevectors, with the long-ranged forces of the Born charges. Those forces are left out in cells 1, 2, 4, 5 and 6, and the levels there are smeared by 0.05 eV. A mode's diffusivity sums its couplings to the others by the heat flux, and we gave that sum's delta function a Gaussian's standard deviation of 1.2 to 1.4 meV, which is four spacings of the lower half of the modes. The modes have Bose–Einstein statistics, and the structure is frozen at every temperature. Anharmonicity, the long free paths of sound waves, any electrons' heat and a film's interfaces are left out.", "known_error": "It failed its check, and can read far too low. For 17 films of silicon nitride, silicon and carbon at room temperature, it gave a median 0.7 of the measured value, and 0.4 to 1.0 for eight in ten. It told them apart no better than one constant does. Hydrogenated silicon came out at a third of the measured value, and a bulk diamond-like carbon at under a tenth. Three carbon films read 0.8 to 1.5 at room temperature, and 0.4 to 0.9 at 100 K.", "numerical_tests": "In tests on ten networks' cells, more k-points moved the value at 300 K by 1% or less, and the Born charges' forces by up to 3%. Twice the atoms raised silicon's by 11%. VASP's force constants, with our own sum, agreed within about 1% in one cell.", "cautions": ["Some of these results are doubtful; see the notes after them."], "at_300_k_w_per_m_k": 0.793, "its_standard_error_over_the_cells": 0.01, "by_cell_at_300_k_w_per_m_k": {"1": 0.802, "2": 0.779, "3": 0.818, "4": 0.744, "5": 0.803, "6": 0.81}, "thermal_diffusivity_at_300_k_mm2_per_s": 0.408, "by_temperature_w_per_m_k": {"100 K": 0.419, "150 K": 0.587, "200 K": 0.689, "250 K": 0.752, "300 K": 0.793, "400 K": 0.839, "500 K": 0.862, "600 K": 0.876}, "notes_on_the_results": {"cautions": ["In every cell, halving or doubling the Gaussian changes the value at 100 K by 13 to 16%.", "Cell 5: Its response to a field was very uneven, or off by over 10% by the program's estimate, so it was run again without the field."]}}, "minimum_thermal_conductivity": {"method": "Cahill and Pohl's formula, for comparison, with the speeds of sound from Voigt's averages of VASP's r²SCAN+rVV10 elastic constants. For those a learned potential proposed how the ions follow a strain.", "known_error": "For 17 films, the value at 300 K was a median 0.75 of the measured one, and 0.55 to 1.5 for eight in ten. It told them apart no better than one constant does.", "longitudinal_and_transverse_speeds_km_per_s": [8.61, 5.02], "at_300_k_w_per_m_k": 1.3, "at_high_temperature_w_per_m_k": 1.7}, "thermodynamics": {"method": "Our harmonic sums over the same r²SCAN+rVV10 modes of our DFT code, at constant volume.", "known_error": "They weren't checked against measurements. They leave out anharmonicity, expansion, the glass transition and the configurational entropy.", "heat_capacity_j_per_g_k": {"100 K": 0.262, "150 K": 0.439, "200 K": 0.58, "250 K": 0.688, "300 K": 0.769, "400 K": 0.875, "500 K": 0.937, "600 K": 0.975}, "vibrational_entropy_at_300_k_j_per_k_and_mole_of_atoms": 16.1, "zero_point_energy_mev_per_atom": 78.0}, "vibrations": {"method": "Our sums over the same harmonic r²SCAN+rVV10 modes and Allen–Feldman diffusivities of our DFT code, with the cells pooled. A participation ratio is 1 where all atoms share a mode's energy equally.", "known_error": "They weren't checked against measurements. In four cells of various glasses, VASP's wavenumbers agreed within about 5 cm⁻¹ (root mean square). So small a cell describes the lowest band poorly, and overstates a localised mode's participation ratio.", "columns": ["per cent of the modes", "their mean diffusivity in mm²/s", "per cent of the conductivity at 300 K", "their mean participation ratio at Γ", "per cent of the infrared intensity at Γ, by the Born charges of cell 3"], "by_wavenumber_per_cm": {"0 to 100": [2.5, 1.713, 14.8, 0.17, 1.1], "100 to 200": [17.5, 0.581, 33.5, 0.4, 1.6], "200 to 300": [15.6, 0.518, 24.7, 0.44, 1.5], "300 to 400": [16.2, 0.376, 16.8, 0.42, 3.1], "400 to 500": [17.7, 0.188, 8.0, 0.33, 5.1], "500 to 600": [9.2, 0.078, 1.5, 0.18, 10.6], "600 to 700": [7.0, 0.035, 0.4, 0.09, 11.8], "700 to 800": [7.0, 0.033, 0.3, 0.08, 21.0], "800 to 900": [3.9, 0.018, 0.1, 0.05, 18.7], "900 to 1000": [1.8, 0.008, 0.0, 0.04, 13.0], "1000 to 1100": [1.1, 0.005, 0.0, 0.04, 6.4], "1100 to 1200": [0.3, 0.001, 0.0, 0.03, 6.0], "1200 to 1300": [0.2, 0.0, 0.0, 0.02, 0.0]}}, "run_times": ["r²SCAN+rVV10 relaxation, perturbation theory and Allen–Feldman sums in our DFT code, 5 runs (97 to 102 atoms): 463 to 688 s each on 16 vCPUs (AMD EPYC).", "r²SCAN+rVV10 relaxation, perturbation theory with a field and Allen–Feldman sums in our DFT code, 2 runs (98 atoms): 602 to 770 s each on 16 vCPUs (AMD EPYC)."]}